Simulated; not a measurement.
{"formula": "Rb2Ag2PdCl6", "space_group": "C2/m", "property": "band gap", "method": {"name": "HSE06, without phonons or spin–orbit coupling, but for the values that name the coupling", "program": "dft", "known_error": "We have no test on such crystals, and in our tests on nine compounds of Pd, Pt or Ir without moments, none an oxide, fluoride or chloride, HSE06 missed the measured gap by 0.3 eV on average, either way."}, "notes": ["If this gap lies between the filled and the empty d levels of Pd, excitations within that shell can absorb light far below it.", "Coordinates of k are in the reciprocal axes of the conventional cell."], "structure": {"cell": {"a": 15.411, "b": 6.901, "c": 5.478, "beta": 97.57}, "sites": [["Rb", "4i", 0.1968, 0, 0.726], ["Ag", "4i", 0.4612, 0, 0.2425], ["Pd", "2a", 0, 0, 0], ["Cl", "4i", 0.3045, 0, 0.2655], ["Cl", "8j", 0.0795, 0.2327, 0.235]], "relaxed_in": "r²SCAN+rVV10", "starting_structure": "a calculated one from the Alexandria database"}, "values": {"band_gap_eV": 2.83, "gap_type": "indirect", "valence_top_at": "Γ", "conduction_bottom_at": "zone-boundary point k = (0.5, 0.5, −0.5)", "least_direct_gap_eV": 2.91, "least_direct_gap_at": "zone-boundary point k = (0.5, 0.5, −0.5)", "band_gap_with_spin_orbit_eV": 2.81}, "ground_state": {"method": "r²SCAN+rVV10", "program": "dft", "energy_above_hull_meV_per_atom": 30, "band_gap_eV": 1.65, "magnetic_order": "none"}, "notes_on_the_results": {"notes": ["The gap with spin–orbit coupling is HSE06's, less the 0.02 eV that the coupling takes from the gap in r²SCAN on this structure."]}, "run_times": {"this_property": ["HSE06 single point with band energies (11 atoms, 48 k-points, bands at 3 k-points): 27 s on 16 vCPUs (Intel Xeon).", "r²SCAN single point, 2 runs (11 atoms): 16 s (48 k-points) and 29 s (147 k-points) on 4 vCPUs (Intel Xeon).", "r²SCAN single point with band energies (11 atoms, 48 k-points, bands at 78 k-points): 10 s on 16 vCPUs (Intel Xeon).", "r²SCAN single point with band energies (11 atoms, 48 k-points, bands at 12 k-points): 13 s on 4 vCPUs (Intel Xeon).", "r²SCAN+SOC single point with band energies (11 atoms, 48 k-points, with a search for the band edges over many further k-points): 25 s on 16 vCPUs (Intel Xeon).", "Together these used 20 vCPU-minutes.", "Of these, the runs added for a study of the band edges with spin–orbit coupling (methods run: r²SCAN, r²SCAN+SOC) used 13 vCPU-minutes.", "A calculation may also rest on runs that weren't added for it."]}}